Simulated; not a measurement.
{"formula": "CaSi2O5", "space_group": "C2/c", "property": "the elastic constants, and the bulk, shear and Young's moduli", "method": {"name": "small strains, starting from the crystal as relaxed in RPBE", "program": "our DFT code", "run_in": "RPBE", "as_run": ["Our DFT code strained the relaxed crystal, in RPBE."], "by_quantity": ["bulk modulus: RPBE, Hill's mean"], "in_general": "The cell is strained slightly along each independent direction, its atoms are relaxed, and the elastic constants are read from the stresses, in the ground state's own method and magnetic order. The moduli are Hill's means for a dense polycrystal at 0 K. They say how a perfect crystal gives at first, and nothing of when it yields or breaks. Our DFT code, VASP or ABINIT gives the forces and stresses, and our own scripts fit the constants to them. Outside our DFT code they also relax the atoms, and they correct VASP's stress for its cutoff."}, "notes": ["Our DFT code strained the relaxed crystal, in RPBE."], "structure": {"cell": {"a": 6.52, "b": 8.524, "c": 6.697, "beta": 113.85}, "sites": [["Ca", "4e", 0, 0.3275, 0.25], ["Si", "4a", 0, 0, 0], ["Si", "4e", 0, 0.6854, 0.25], ["O", "4e", 0, 0.0591, 0.25], ["O", "8f", 0.0931, 0.2012, 0.6028], ["O", "8f", 0.1976, 0.4345, 0.9086]], "relaxed_in": "RPBE", "starting_structure": "a guess that was made from an entry of the Crystallography Open Database, and that a learned potential may have relaxed"}, "values": {"bulk_modulus_in_GPa": 151, "shear_modulus_in_GPa": 77, "Young's_modulus_in_GPa": 197}, "notes_on_the_results": {"notes": ["Elastic constants in GPa (atoms relaxed under strains of about 1%, x along a and y in the plane of a and b): C₁₁ = 218, C₁₂ = 78.8, C₁₃ = 77.4, C₂₂ = 355, C₂₃ = 101, C₃₃ = 321, C₄₄ = 37.1, C₅₅ = 93.6, C₆₆ = 85.7, C₁₅ = 35.1, C₂₅ = 6.9, C₃₅ = −7.3, C₄₆ = 15.4.", "A polycrystal, by Hill's mean: bulk modulus 151 GPa, shear modulus 76.8 GPa, Young's modulus 197 GPa, Poisson's ratio 0.28."]}, "run_times": {"this_calculation": ["Our DFT code, RPBE relaxation in a fixed cell for the elastic constants, 9 runs (16 atoms, 120 k-points): from 4 s (2 steps) to 18 s (5 steps) on 16 vCPUs, summing to 1.7 min."]}}